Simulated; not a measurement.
{"formula": "Nb6C5", "space_group": "C2/m", "property": "Raman spectrum", "method": {"name": "harmonic modes at Γ, from force constants by perturbation theory in r²SCAN", "program": "The DFT code, with our own scripts for the modes and their symmetries", "known_error": "In our tests on 8 metals, half of 23 measured Raman lines were met within 2.1%, but three were 13 to 15% off."}, "notes": ["Only a few kinds of bond are examined in naming a mode's motion, so it may also stretch others.", "The lines' areas aren't calculated.", "The k-points can move a metal's low modes far: in our tests a denser mesh raised one by half in one metal, and made a large imaginary one real in another."], "caution": "Some of these results are doubtful; see the notes after them.", "values": {"lines_allowed_by_symmetry": 15, "strongest_line_cm-1": null, "strongest_line_percent_of_area": null, "strongest_line_efficiency_1e-9_per_cm_per_sr": null, "total_efficiency_1e-9_per_cm_per_sr": null, "lines": [{"frequency_cm-1": 174, "symmetry": "Ag", "kinetic_energy_and_motion": "Nb 100%"}, {"frequency_cm-1": 175, "symmetry": "Bg", "kinetic_energy_and_motion": "Nb 100%"}, {"frequency_cm-1": 200, "symmetry": "Ag", "kinetic_energy_and_motion": "Nb 100%"}, {"frequency_cm-1": 223, "symmetry": "Bg", "kinetic_energy_and_motion": "Nb 99%"}, {"frequency_cm-1": 227, "symmetry": "Ag", "kinetic_energy_and_motion": "Nb 98%"}, {"frequency_cm-1": 234, "symmetry": "Bg", "kinetic_energy_and_motion": "Nb 97%"}, {"frequency_cm-1": 254, "symmetry": "Ag", "kinetic_energy_and_motion": "Nb 99%"}, {"frequency_cm-1": 260, "symmetry": "Bg", "kinetic_energy_and_motion": "Nb 98%"}, {"frequency_cm-1": 273, "symmetry": "Ag", "kinetic_energy_and_motion": "Nb 99%"}, {"frequency_cm-1": 542, "symmetry": "Bg", "kinetic_energy_and_motion": "C 97%; stretches Nb–C"}, {"frequency_cm-1": 585, "symmetry": "Ag", "kinetic_energy_and_motion": "C 97%; stretches Nb–C"}, {"frequency_cm-1": 595, "symmetry": "Bg", "kinetic_energy_and_motion": "C 99%; stretches Nb–C"}, {"frequency_cm-1": 612, "symmetry": "Bg", "kinetic_energy_and_motion": "C 98%; stretches Nb–C"}, {"frequency_cm-1": 637, "symmetry": "Ag", "kinetic_energy_and_motion": "C 99%; stretches Nb–C"}, {"frequency_cm-1": 649, "symmetry": "Bg", "kinetic_energy_and_motion": "C 99%; stretches Nb–C"}], "optical_modes_by_where_symmetry_allows_them": {"Raman": "7Ag + 8Bg", "infrared": "6Au + 9Bu"}}, "structure": {"cell": {"a": 5.491, "b": 9.49, "c": 5.48, "beta": 109.68}, "sites": [["Nb", "4i", 0.2356, 0, 0.7645], ["Nb", "8j", 0.2405, 0.1766, 0.2465], ["C", "2a", 0, 0, 0], ["C", "4g", 0, 0.3331, 0], ["C", "4h", 0, 0.1647, 0.5]], "relaxed_in": "r²SCAN", "starting_structure": "a measured one from the Crystallography Open Database"}, "ground_state": {"method": "r²SCAN", "program": "dft", "energy_above_hull_meV_per_atom": 0, "magnetic_order": "none"}, "notes_on_the_results": {"notes": ["In r²SCAN the crystal has no gap, so any laser would be in resonance.", "A separate calculation of its harmonic spectrum, by frozen waves, found no imaginary mode at its own wavevectors.", "The remaining notes are on the crystal's structure and ground state.", "Learned potentials relaxed some other structures of this formula and put them higher, and DFT didn't calculate them, so one may still be lower."]}, "run_times": {"this_property": ["r²SCAN DFPT Γ-point phonons with their ground state (11 atoms, 9×9×9 k-mesh): 20 min on 16 vCPUs (AMD EPYC)."]}}